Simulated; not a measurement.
{"formula": "Ca4ZnTa3N8", "space_group": "R-3m", "property": "Bader charges", "method": {"name": "r²SCAN, with Bader's analysis of the density", "program": "our DFT code", "known_error": "In our tests on over 100 crystals, our DFT code's and VASP's mean charges of an element differed by 0.01 e in the median, and by about 0.3 e at most, in perchlorates, where our DFT code's match a calculation with all the electrons."}, "notes": ["A Bader charge is not an oxidation state: in a salt it's usually smaller, and in an alloy it also counts how the atoms share the space.", "Our own script averages the atoms' charges, and gives any maximum of the density on a bond between two like atoms of a non-metal or metalloid to those atoms.", "Electrons between the atoms, as in an electride, count as an atom's unless the density has a maximum there.", "The values leave out spin–orbit coupling."], "structure": {"cell": {"a": 6.383, "c": 16.469}, "sites": [["Ca", "3a", 0, 0, 0], ["Ca", "9e", 0.5, 0, 0], ["Zn", "3b", 0, 0, 0.5], ["Ta", "9d", 0.5, 0, 0.5], ["N", "6c", 0, 0, 0.2376], ["N", "18h", 0.1579, 0.8421, 0.097]], "relaxed_in": "r²SCAN", "starting_structure": "a calculated one from the Alexandria database"}, "values": {"mean_charges_e": {"Ca": 1.4, "Zn": 1.16, "Ta": 2.5, "N": -1.78}, "mean_basin_volumes_Å3": {"Ca": 11.2, "Zn": 9.6, "Ta": 10.3, "N": 13.5}}, "ground_state": {"method": "r²SCAN", "program": "our DFT code", "energy_above_hull_meV_per_atom": 72, "magnetic_order": "none"}, "run_times": {"this_property": ["Our DFT code, r²SCAN single point with Bader charges (16 atoms, 11×11×11 k-mesh): 14 s on 16 vCPUs (AMD EPYC)."]}}